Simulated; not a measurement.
{"formula": "Ba3ZrF10", "space_group": "Cmcm", "property": "band gap", "method": {"name": "HSE06, without phonons or spin–orbit coupling, but for the values that name the coupling", "program": "dft"}, "notes": ["Coordinates of k are in the reciprocal axes of the conventional cell."], "values": {"band_gap_eV": 8.28, "gap_type": "direct", "valence_top_at": "zone-boundary point k = (0, 1, 0)", "conduction_bottom_at": "zone-boundary point k = (0, 1, 0)", "least_direct_gap_eV": 8.28, "band_gap_with_spin_orbit_eV": 8.28}, "structure": {"cell": {"a": 10.989, "b": 13.303, "c": 6.093}, "sites": [["Ba", "4c", 0, 0.1116, 0.25], ["Ba", "8g", 0.2139, 0.3882, 0.25], ["Zr", "4c", 0, 0.6795, 0.25], ["F", "8e", 0.1386, 0, 0], ["F", "8f", 0, 0.3979, 0.0404], ["F", "8g", 0.1628, 0.5955, 0.25], ["F", "16h", 0.1171, 0.2313, 0.5399]], "relaxed_in": "r²SCAN", "starting_structure": "a calculated one from the Materials Project"}, "ground_state": {"method": "r²SCAN", "program": "dft", "energy_above_hull_meV_per_atom": 3, "band_gap_eV": 6.71, "magnetic_order": "none"}, "notes_on_the_results": {"notes": ["Spin–orbit coupling doesn't change the gap in r²SCAN on this structure, and so is taken not to change HSE06's."], "on_the_method": {"known_error": "In our tests on 19 halides to which it gave over 6 eV, HSE06 was 2 eV narrower than the measured gap on average."}}, "run_times": {"this_property": ["HSE06 single point with band energies (28 atoms, 3×3×3 k-mesh, bands at 6 k-points): 31 s on 16 vCPUs (AMD EPYC).", "r²SCAN+SOC single point with band energies (28 atoms, 24 k-points, with a search for the band edges over many further k-points): 34 s on 16 vCPUs (AMD EPYC).", "Together these used 17 vCPU-minutes.", "Of these, the runs added for a study of the band edges with spin–orbit coupling (methods run: r²SCAN+SOC) used 9.1 vCPU-minutes.", "A calculation may also rest on runs that weren't added for it."]}}